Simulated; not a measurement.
{"material": "Pd(111) on Y₂Si₂O₇(111) (thortveitite structure)", "family": "metal films on oxides and halides", "design": {"metal": "Pd(111)", "substrate": "Y2Si2O7(111)"}, "interface": "Pd(111) on Y₂Si₂O₇(111) (thortveitite structure)", "metal_structure": "fcc", "model": "A clean film on a clean face, at 0 K. It is strained to a common cell with at least six of its atoms to a layer, and never to a smaller one or a multiple of that, even where the two lattices match, so it usually meets the face at many different sites. The work of adhesion is the work to part them, or twice the metal's surface energy if that is less. The contact angle follows from it by the Young–Dupré equation.", "method": "r²SCAN+rVV10 with PAW at 450 eV, in the DFT code. The learned potential PET-MAD searched for the face's reconstruction and the film's placing, and DFT relaxed the lowest that it found, with the ceramic's lower half held and the film's outer layers rigid. There is no dipole correction. Each material's crystal and surface energy, and an insulator's band edges, were calculated once beforehand, and aren't among this design's timed runs.", "check_against_measurements": {"summary": "The work of adhesion was compared with published wetting, mostly read at second hand (Harding 1970, Ogino 1973, Li 1992, Gladkikh 2015, and others). Nearly all is of liquid drops, whose works were divided by 0.78, the median ratio of the liquids' measured tensions to the calculated surface energies. On 46 pairs, changes were 0.73 J/m² off, against 0.84 for predicting none, but changes of substrate alone were no better than predicting none, and Fe, Co and Ni on silica came out about 1 J/m² too low. So the least change is supported only for a change of metal. A single contact angle, fitted to all pairs, does better, at 0.60. Pairs that reacted in the laboratory were left out, though some are allowed here, such as Ti on MgO. The angle was not scored, and the height and the barrier are unchecked. Three pairs that were found later, on Y₂O₃ and BaTiO₃, were missed by 0.4 to 0.6 J/m², and leave those figures nearly as they are. Only 16 of the listed crystals were compared, so the rest are unchecked, as are films of Sb, Bi and compounds.", "properties": {"work of adhesion": {"bar": "missed, with an error in a change of 0.73 J/m² where at most 0.45 was allowed, and 73% of signs right where 80% were needed", "least_change_taken_as_resolved": "0.8 J/m²"}}, "failed": {"a work of adhesion's change between two substrates": "an error in a change of 0.68 J/m², against a bar of 0.45 and 0.60 for predicting no change"}}, "known_limit": "The work to part is the strained film's, while the metal's surface energy is the unstrained one. The contact angle, the cap on the work of adhesion and any interface energy therefore mix the two, and may be biased where the strain changes the film's area by over 5%, as it does in this cell. The size of that bias wasn't calculated.", "work_of_adhesion_J_per_m2": 1.06, "work_to_part_J_per_m2": 1.06, "work_to_part_before_sides_relax_J_per_m2": 1.45, "work_to_part_by_PET_MAD_J_per_m2": 0.75, "given_back_as_sides_relax_J_per_m2": {"film": 0.04, "ceramic": 0.36}, "contact_angle_degrees": 116, "metal_surface_energy_J_per_m2": 1.89, "ceramic_surface_energy_mean_of_both_faces_J_per_m2": 1.54, "first_layer_above_highest_ceramic_atom_angstrom": 1.78, "first_layer_to_nearest_ceramic_atom": {"Pd–O": {"least_angstrom": 2.03, "mean_angstrom": 2.73, "film_atoms": 19, "film_atoms_near_the_least": 6, "near_means_within_angstrom": 0.35}, "Pd–Y": {"least_angstrom": 2.72, "mean_angstrom": 3.51, "film_atoms": 19, "film_atoms_near_the_least": 5, "near_means_within_angstrom": 0.35}, "Pd–Si": {"least_angstrom": 2.99, "mean_angstrom": 3.59, "film_atoms": 19, "film_atoms_near_the_least": 7, "near_means_within_angstrom": 0.35}}, "in_the_top_angstrom_of_a_cell_of_the_bare_face": "3 O, 1 Y and 1 Si", "area_angstrom2": 131.2, "film_principal_strains": [0.0423, 0.0104], "angle_as_laid_between_film_shortest_in_plane_bond_and_face_shortest_repeat_degrees": 25.7, "k_mesh": [3, 2, 1], "electron_barrier_with_HSE06_edges_eV": 3.14, "ceramic_HSE06_gap_on_its_mesh_eV": 6.62, "barrier_range_over_the_middle_atoms_eV": 0.57, "barrier_definition": "The bulk's HSE06 conduction edge, lined up on the electrostatic potential at the slab's middle atoms, less the slab's r²SCAN+rVV10 Fermi level. The range is the span of those atoms' line-ups. That span is between single sites of a thin, relaxed slab, and isn't the mean's error. In 173 test designs the innermost atoms alone moved the mean by at most about 0.25 eV.", "bulk_HSE06_and_r2SCAN_edges_seconds_on_16_CPUs": 20, "crystals": ["Y₂Si₂O₇ is indexed in C2/m, with a = 6.875 Å, b = 8.963 Å, c = 4.717 Å, β = 101.7°, as DFT relaxed it. It started from the Crystallography Open Database's entry 2013549, which PET-MAD relaxed first."], "structure_relaxed_by_PET_MAD": {"cell_angstrom": [[-6.528, 7.744, 0.0], [-10.417, -7.744, 0.0], [0.0, 0.0, 28.223]], "elements": ["O", "O", "O", "Y", "Y", "Y", "O", "O", "O", "Si", "Si", "Si", "O", "O", "O", "O", "O", "O", "O", "O", "O", "Si", "Si", "Si", "O", "O", "O", "Y", "Y", "Y", "O", "O", "O", "O", "O", "O", "Y", "Y", "Y", "O", "O", "O", "Si", "Si", "Si", "O", "O", "O", "O", "O", "O", "O", "O", "O", "Si", "Si", "Si", "O", "O", "O", "Y", "Y", "Y", "O", "O", "O", "O", "O", "O", "Y", "Y", "Y", "O", "O", "O", "Si", "Si", "Si", "O", "O", "O", "O", "O", "O", "O", "O", "O", "Si", "Si", "Si", "O", "O", "O", "Y", "Y", "Y", "O", "O", "O", "Pd", "Pd", "Pd", "Pd", "Pd", "Pd", "Pd", "Pd", "Pd", "Pd", "Pd", "Pd", "Pd", "Pd", "Pd", "Pd", "Pd", "Pd", "Pd", "Pd", "Pd", "Pd", "Pd", "Pd", "Pd", "Pd", "Pd", "Pd", "Pd", "Pd", "Pd", "Pd", "Pd", "Pd", "Pd", "Pd", "Pd", "Pd", "Pd", "Pd", "Pd", "Pd", "Pd", "Pd", "Pd", "Pd", "Pd", "Pd", "Pd", "Pd", "Pd", "Pd", "Pd", "Pd", "Pd", "Pd", "Pd", "Pd", "Pd", "Pd", "Pd", "Pd", "Pd", "Pd", "Pd", "Pd", "Pd", "Pd", "Pd", "Pd", "Pd", "Pd", "Pd", "Pd", "Pd", "Pd"], "positions_angstrom": [[-3.597, -0.176, 5.5], [-14.893, -0.176, 5.5], [-9.245, -0.176, 5.5], [-9.553, 5.251, 6.072], [-14.322, -2.493, 6.072], [-8.674, -2.493, 6.072], [-11.243, 3.976, 5.797], [-5.594, 3.976, 5.797], [-10.363, -3.768, 5.797], [-8.117, 0.519, 6.473], [-2.469, 0.519, 6.473], [-13.765, 0.519, 6.473], [-7.222, -0.824, 6.782], [-1.574, -0.824, 6.782], [-12.871, -0.824, 6.782], [-6.845, 1.606, 6.3], [-11.614, -6.139, 6.3], [-12.493, 1.606, 6.3], [-8.137, 3.855, 6.63], [-12.906, -3.89, 6.63], [-7.258, -3.89, 6.63], [-6.656, 3.266, 6.777], [-11.424, -4.478, 6.777], [-12.304, 3.266, 6.777], [-9.088, 1.176, 7.596], [-3.44, 1.176, 7.596], [-14.736, 1.176, 7.596], [-5.254, -0.104, 7.173], [-16.551, -0.104, 7.173], [-10.903, -0.104, 7.173], [-3.956, -1.724, 7.923], [-15.253, -1.724, 7.923], [-9.604, -1.724, 7.923], [-11.727, 3.315, 8.317], [-6.079, 3.315, 8.317], [-10.848, -4.429, 8.317], [-9.871, 2.353, 9.202], [-4.222, 2.353, 9.202], [-8.991, -5.391, 9.202], [-5.774, 0.644, 9.217], [-10.542, -7.1, 9.217], [-11.422, 0.644, 9.217], [-3.304, -1.916, 9.404], [-14.601, -1.916, 9.404], [-8.952, -1.916, 9.404], [-8.956, 4.454, 9.479], [-13.725, -3.29, 9.479], [-8.076, -3.29, 9.479], [-2.34, -0.669, 9.834], [-13.636, -0.669, 9.834], [-7.988, -0.669, 9.834], [-7.904, 1.924, 10.292], [-2.256, 1.945, 10.27], [-13.55, 1.946, 10.269], [-7.024, 0.552, 10.272], [-1.388, 0.566, 10.27], [-12.684, 0.566, 10.267], [-4.526, -1.981, 10.48], [-5.41, 5.751, 10.479], [-10.207, -1.978, 10.461], [-6.958, 3.996, 10.284], [-11.724, -3.728, 10.273], [-6.059, -3.736, 10.28], [-10.812, 2.888, 11.24], [-5.205, 2.879, 11.223], [-9.927, -4.792, 11.234], [-6.539, 0.194, 11.786], [-0.931, 0.306, 11.818], [-12.241, 0.281, 11.817], [-4.919, -1.148, 12.512], [-5.886, 6.599, 12.481], [-10.741, -1.203, 12.507], [-7.71, 5.21, 11.856], [-12.494, -2.618, 11.924], [-6.554, -2.726, 12.076], [-10.451, 2.564, 12.798], [-4.902, 2.499, 12.78], [-9.543, -5.183, 12.767], [-9.739, 1.088, 12.907], [-4.099, 1.062, 12.846], [-8.858, -6.674, 12.789], [-9.352, 3.714, 13.39], [-3.761, 3.62, 13.387], [-8.312, -4.158, 13.376], [-2.903, -1.342, 13.495], [-14.34, -1.414, 13.464], [-8.724, -1.509, 13.186], [-8.447, 5.102, 13.286], [-13.326, -2.689, 13.313], [-7.578, -2.648, 13.32], [-6.268, 2.39, 13.64], [-10.848, -5.168, 13.723], [-11.804, 2.572, 13.706], [-7.738, 0.688, 13.608], [-2.076, 0.984, 13.617], [-13.392, 0.985, 13.608], [-7.065, 5.374, 14.134], [-12.031, -2.327, 14.266], [-6.492, -1.801, 14.301], [-17.033, 0.133, 16.049], [-14.726, -1.437, 16.035], [-18.983, 4.628, 16.168], [-16.804, 2.916, 15.958], [-19.564, -1.049, 16.056], [-17.254, -2.656, 16.127], [-14.954, -4.316, 16.081], [-19.307, 1.764, 16.22], [-22.047, -2.325, 16.085], [-19.761, -3.964, 16.052], [-17.439, -5.515, 16.016], [-21.787, 0.559, 16.087], [-24.652, -3.612, 16.127], [-22.313, -5.173, 15.948], [-20.07, -6.8, 16.063], [-24.306, -0.67, 16.107], [-14.526, 1.347, 16.147], [-22.604, -7.996, 16.032], [-26.83, -1.893, 16.117], [-17.607, 1.631, 18.309], [-15.374, -0.021, 18.309], [-13.094, -1.583, 18.31], [-17.326, 4.476, 18.296], [-20.177, 0.386, 18.329], [-17.928, -1.208, 18.304], [-15.645, -2.828, 18.274], [-19.878, 3.339, 18.313], [-22.684, -0.814, 18.315], [-20.458, -2.472, 18.256], [-18.166, -4.077, 18.277], [-22.398, 2.064, 18.298], [-25.225, -2.04, 18.313], [-22.973, -3.705, 18.275], [-20.7, -5.296, 18.274], [-18.407, -6.915, 18.237], [-25.536, -4.892, 18.303], [-23.219, -6.506, 18.255], [-20.96, -8.138, 18.3], [-18.252, 3.135, 20.476], [-15.986, 1.504, 20.476], [-13.72, -0.126, 20.476], [-11.454, -1.756, 20.476], [-20.789, 1.912, 20.476], [-18.523, 0.282, 20.476], [-16.257, -1.349, 20.476], [-13.991, -2.979, 20.476], [-23.326, 0.689, 20.476], [-21.06, -0.941, 20.476], [-18.794, -2.572, 20.476], [-16.528, -4.202, 20.476], [-25.862, -0.534, 20.476], [-23.596, -2.164, 20.476], [-21.33, -3.794, 20.476], [-19.064, -5.425, 20.476], [-26.133, -3.387, 20.476], [-23.867, -5.017, 20.476], [-21.601, -6.648, 20.476], [-16.922, 0.146, 22.723], [-14.656, -1.485, 22.723], [-18.918, 4.629, 22.723], [-16.652, 2.999, 22.723], [-19.459, -1.077, 22.723], [-17.193, -2.708, 22.723], [-14.927, -4.338, 22.723], [-19.188, 1.776, 22.723], [-21.995, -2.3, 22.723], [-19.729, -3.93, 22.723], [-17.463, -5.561, 22.723], [-21.725, 0.553, 22.723], [-24.532, -3.523, 22.723], [-22.266, -5.153, 22.723], [-20.0, -6.783, 22.723], [-24.261, -0.67, 22.723], [-14.386, 1.368, 22.723], [-22.536, -8.006, 22.723], [-26.798, -1.892, 22.723]]}, "structure_relaxed_by_DFT": {"cell_angstrom": [[-6.528, 7.744, 0.0], [-10.417, -7.744, 0.0], [0.0, 0.0, 28.223]], "elements": ["O", "O", "O", "Y", "Y", "Y", "O", "O", "O", "Si", "Si", "Si", "O", "O", "O", "O", "O", "O", "O", "O", "O", "Si", "Si", "Si", "O", "O", "O", "Y", "Y", "Y", "O", "O", "O", "O", "O", "O", "Y", "Y", "Y", "O", "O", "O", "Si", "Si", "Si", "O", "O", "O", "O", "O", "O", "O", "O", "O", "Si", "Si", "Si", "O", "O", "O", "Y", "Y", "Y", "O", "O", "O", "O", "O", "O", "Y", "Y", "Y", "O", "O", "O", "Si", "Si", "Si", "O", "O", "O", "O", "O", "O", "O", "O", "O", "Si", "Si", "Si", "O", "O", "O", "Y", "Y", "Y", "O", "O", "O", "Pd", "Pd", "Pd", "Pd", "Pd", "Pd", "Pd", "Pd", "Pd", "Pd", "Pd", "Pd", "Pd", "Pd", "Pd", "Pd", "Pd", "Pd", "Pd", "Pd", "Pd", "Pd", "Pd", "Pd", "Pd", "Pd", "Pd", "Pd", "Pd", "Pd", "Pd", "Pd", "Pd", "Pd", "Pd", "Pd", "Pd", "Pd", "Pd", "Pd", "Pd", "Pd", "Pd", "Pd", "Pd", "Pd", "Pd", "Pd", "Pd", "Pd", "Pd", "Pd", "Pd", "Pd", "Pd", "Pd", "Pd", "Pd", "Pd", "Pd", "Pd", "Pd", "Pd", "Pd", "Pd", "Pd", "Pd", "Pd", "Pd", "Pd", "Pd", "Pd", "Pd", "Pd", "Pd", "Pd"], "positions_angstrom": [[-3.597, -0.176, 5.5], [-14.893, -0.176, 5.5], [-9.245, -0.176, 5.5], [-9.553, 5.251, 6.072], [-14.322, -2.493, 6.072], [-8.674, -2.493, 6.072], [-11.243, 3.976, 5.797], [-5.594, 3.976, 5.797], [-10.363, -3.768, 5.797], [-8.117, 0.519, 6.473], [-2.469, 0.519, 6.473], [-13.765, 0.519, 6.473], [-7.222, -0.824, 6.782], [-1.574, -0.824, 6.782], [-12.871, -0.824, 6.782], [-6.845, 1.606, 6.3], [-11.614, -6.139, 6.3], [-12.493, 1.606, 6.3], [-8.137, 3.855, 6.63], [-12.906, -3.89, 6.63], [-7.258, -3.89, 6.63], [-6.656, 3.266, 6.777], [-11.424, -4.478, 6.777], [-12.304, 3.266, 6.777], [-9.088, 1.176, 7.596], [-3.44, 1.176, 7.596], [-14.736, 1.176, 7.596], [-5.254, -0.104, 7.173], [-16.551, -0.104, 7.173], [-10.903, -0.104, 7.173], [-3.956, -1.724, 7.923], [-15.253, -1.724, 7.923], [-9.604, -1.724, 7.923], [-11.727, 3.315, 8.317], [-6.079, 3.315, 8.317], [-10.848, -4.429, 8.317], [-9.871, 2.353, 9.202], [-4.222, 2.353, 9.202], [-8.991, -5.391, 9.202], [-5.774, 0.644, 9.217], [-10.542, -7.1, 9.217], [-11.422, 0.644, 9.217], [-3.304, -1.916, 9.404], [-14.601, -1.916, 9.404], [-8.952, -1.916, 9.404], [-8.956, 4.454, 9.479], [-13.725, -3.29, 9.479], [-8.076, -3.29, 9.479], [-2.34, -0.669, 9.834], [-13.636, -0.669, 9.834], [-7.988, -0.669, 9.834], [-7.903, 1.923, 10.285], [-2.255, 1.946, 10.262], [-13.549, 1.948, 10.257], [-7.022, 0.551, 10.276], [-1.388, 0.566, 10.272], [-12.684, 0.568, 10.272], [-4.526, -1.984, 10.482], [-5.412, 5.746, 10.474], [-10.209, -1.981, 10.456], [-6.955, 3.993, 10.284], [-11.722, -3.727, 10.268], [-6.059, -3.732, 10.277], [-10.826, 2.872, 11.199], [-5.2, 2.867, 11.195], [-9.936, -4.807, 11.198], [-6.539, 0.198, 11.788], [-0.927, 0.309, 11.815], [-12.245, 0.286, 11.819], [-4.934, -1.159, 12.533], [-5.894, 6.59, 12.486], [-10.755, -1.21, 12.516], [-7.707, 5.222, 11.824], [-12.498, -2.612, 11.893], [-6.567, -2.714, 12.049], [-10.464, 2.554, 12.757], [-4.896, 2.484, 12.75], [-9.55, -5.193, 12.731], [-9.752, 1.08, 12.861], [-4.096, 1.048, 12.815], [-8.856, -6.68, 12.745], [-9.353, 3.7, 13.306], [-3.744, 3.595, 13.339], [-8.322, -4.162, 13.315], [-2.908, -1.354, 13.459], [-14.344, -1.435, 13.432], [-8.724, -1.5, 13.157], [-8.457, 5.094, 13.244], [-13.329, -2.702, 13.28], [-7.59, -2.648, 13.292], [-6.269, 2.393, 13.597], [-10.862, -5.175, 13.673], [-11.818, 2.578, 13.656], [-7.761, 0.718, 13.6], [-2.079, 0.997, 13.616], [-13.411, 1.013, 13.614], [-7.085, 5.363, 14.101], [-12.027, -2.351, 14.224], [-6.497, -1.836, 14.288], [-17.036, 0.147, 16.047], [-14.715, -1.431, 16.017], [-18.98, 4.626, 16.131], [-16.794, 2.918, 15.938], [-19.56, -1.045, 16.036], [-17.237, -2.649, 16.096], [-14.967, -4.33, 16.086], [-19.308, 1.764, 16.211], [-22.036, -2.324, 16.064], [-19.765, -3.968, 16.07], [-17.467, -5.511, 16.018], [-21.801, 0.56, 16.083], [-24.659, -3.619, 16.12], [-22.313, -5.162, 15.932], [-20.065, -6.784, 16.056], [-24.319, -0.642, 16.085], [-14.515, 1.357, 16.142], [-22.601, -7.967, 16.027], [-26.82, -1.88, 16.098], [-17.597, 1.643, 18.29], [-15.368, -0.024, 18.286], [-13.087, -1.584, 18.28], [-17.321, 4.479, 18.267], [-20.174, 0.382, 18.309], [-17.923, -1.207, 18.282], [-15.639, -2.824, 18.256], [-19.872, 3.341, 18.291], [-22.689, -0.82, 18.289], [-20.452, -2.456, 18.245], [-18.156, -4.067, 18.27], [-22.404, 2.061, 18.288], [-25.216, -2.033, 18.293], [-22.966, -3.697, 18.256], [-20.702, -5.288, 18.263], [-18.406, -6.91, 18.227], [-25.542, -4.885, 18.286], [-23.21, -6.488, 18.245], [-20.955, -8.138, 18.278], [-18.249, 3.136, 20.445], [-15.983, 1.505, 20.445], [-13.717, -0.125, 20.445], [-11.451, -1.756, 20.445], [-20.786, 1.913, 20.445], [-18.52, 0.282, 20.445], [-16.254, -1.348, 20.445], [-13.988, -2.978, 20.445], [-23.322, 0.69, 20.445], [-21.056, -0.94, 20.445], [-18.79, -2.571, 20.445], [-16.524, -4.201, 20.445], [-25.859, -0.533, 20.445], [-23.593, -2.163, 20.445], [-21.327, -3.794, 20.445], [-19.061, -5.424, 20.445], [-26.129, -3.386, 20.445], [-23.863, -5.016, 20.445], [-21.597, -6.647, 20.445], [-16.919, 0.146, 22.692], [-14.653, -1.484, 22.692], [-18.914, 4.63, 22.692], [-16.648, 3.0, 22.692], [-19.455, -1.076, 22.692], [-17.189, -2.707, 22.692], [-14.923, -4.337, 22.692], [-19.185, 1.777, 22.692], [-21.992, -2.299, 22.692], [-19.726, -3.93, 22.692], [-17.46, -5.56, 22.692], [-21.721, 0.554, 22.692], [-24.528, -3.522, 22.692], [-22.262, -5.152, 22.692], [-19.996, -6.783, 22.692], [-24.258, -0.669, 22.692], [-14.382, 1.369, 22.692], [-22.533, -8.005, 22.692], [-26.794, -1.892, 22.692]]}, "run_times": ["search of a film's placings with PET-MAD (175 atoms): 316 s on 16 vCPUs (AMD EPYC).", "r²SCAN+rVV10 relaxation of a slab, 6 runs (76 to 175 atoms): 59 to 1,694 s each on 16 vCPUs (AMD EPYC, Intel Xeon).", "r²SCAN+rVV10 levels of a slab (175 atoms): 189 s on 16 vCPUs (AMD EPYC)."]}